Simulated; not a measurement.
{"formula": "La2Co2In", "space_group": "Pbam", "property": "relaxed structure and formation energy", "method": {"name": "r²SCAN", "program": "dft", "known_error": "On magnetic metals in our tests, it missed measured formation enthalpies by 0.08 eV per atom and volumes by 2% on average. Its competing phases and elements may have used any of our builds. Put on one zero, their energies agreed within 0.13 meV per atom in nine of ten, but about one magnetic run in fifty ended in another state."}, "notes": ["A learned potential took the relaxation's first steps, and DFT finished it. No distortion of lower symmetry was looked for, except any that an order of spins or orbitals brings, so the crystal may be unstable against one.", "The hull is built from a list of measured and predicted phases of these elements, in the same method. Most of those were relaxed by a learned potential and then loosely by DFT, which in a few left the potential's cell as it was.", "In our tests the cohesive energies of 22 transition metals missed by 0.4 eV per atom on average, and a compound carries its elements' errors in proportion.", "The states at the Fermi level are averaged over about 0.1 eV.", "A label such as La1 counts that element's sites, in the structure's order.", "The formation energy is relative to double hcp La, ferromagnetic fcc Co (lower in r²SCAN than its usual form) and tetragonal In.", "r²SCAN puts the magnetic metals Cr, Fe and Co too low in energy beside many of their compounds, so one that has been made can seem unstable, most of all where that element is among its competing phases. In our tests, the formation energies of CoSb, Co₂P, Zr₂Co, HfCo₂, FeGe, FeSi and Cr₃Si lay about 0.1 to 0.2 eV per atom above measured ones, but those of Pt's alloys with Cr or Fe (CrPt₃, FePt, FePt₃ and Fe₃Pt) lay about as far below.", "r²SCAN can give a metal moments that are too large, or that the real one lacks, and can choose the wrong order."], "structure": {"cell": {"a": 7.43, "b": 15.323, "c": 4.151}, "sites": [["La", "4g", 0.1044, 0.2167, 0], ["La", "4g", 0.244, 0.4657, 0], ["Co", "4h", 0.0256, 0.0722, 0.5], ["Co", "4h", 0.1828, 0.8214, 0.5], ["In", "4h", 0.0767, 0.6333, 0.5]], "relaxed_in": "r²SCAN", "before_relaxation": {"source": "a guess, made by putting other elements into another crystal's structure, and relaxing or resizing it with learned potentials", "space_group": "Pbam", "cell": {"a": 7.444, "b": 15.194, "c": 4.17}, "sites": [["La", "4g", 0.1084, 0.2158, 0], ["La", "4g", 0.2468, 0.4653, 0], ["Co", "4h", 0.032, 0.0725, 0.5], ["Co", "4h", 0.1799, 0.8215, 0.5], ["In", "4h", 0.0746, 0.6327, 0.5]]}}, "values": {"formation_energy_eV_per_atom": -0.201, "energy_above_hull_meV_per_atom": 103, "cohesive_energy_eV_per_atom": 4.14, "band_gap_eV": 0.0, "states_at_fermi_level_per_eV_per_atom": 0.69, "unenhanced_sommerfeld_coefficient_mJ_per_K2_per_mol_of_atoms": 1.63, "density_g_per_cm3": 7.18, "volume_Å3_per_atom": 23.63, "magnetic_order": "antiferromagnetic", "kind_of_order_is_decided_in_this_method": true, "net_moment_μB_per_formula_unit": 0.0, "dimensions_of_bonding": 3, "is_polar": false, "nearest_neighbours_Å": {"Co–Co": 2.25, "Co–In": 2.99, "La–Co": 3.0}, "neighbours": {"La1": "6 Co (2 at 3.03, 2 at 3.06 and 2 at 3.09 Å), 4 In (2 at 3.38 and 2 at 3.40 Å) and 5 La at 3.85 to 4.01 Å", "La2": "6 Co (2 at 3.00, 2 at 3.08 and 2 at 3.15 Å), 4 In (2 at 3.51 and 2 at 3.53 Å) and 5 La at 3.78 to 4.01 Å", "Co1": "2 Co at 2.25 Å (127° apart), 6 La (2 at 3.00, 2 at 3.09 and 2 at 3.15 Å) and 1 In at 3.10 Å", "Co2": "1 Co at 2.25 Å, 2 In at 2.99 and 3.01 Å and 6 La (2 at 3.03, 2 at 3.06 and 2 at 3.08 Å)", "In": "3 Co (1 at 2.99, 1 at 3.01 and 1 at 3.10 Å) and 8 La at 3.38 to 3.53 Å"}, "lowest_mixture_of_other_formulas": [{"formula": "Co", "share_of_atoms": 0.378}, {"formula": "La5In3", "space_group": "I4/mcm", "share_of_atoms": 0.356, "formation_energy_eV_per_atom": -0.547, "structure_is_by_analogy": true}, {"formula": "La8CoIn3", "space_group": "P6_3mc", "share_of_atoms": 0.267, "formation_energy_eV_per_atom": -0.41, "structure_is_by_analogy": true}], "energy_above_that_mixture_meV_per_atom": 103}, "notes_on_the_results": {"notes": ["Another structure of this formula, one from Alexandria in space group Cmmm, lies 42 meV per atom below the crystal. That structure has a formation energy of −0.242 eV per atom and 23.9 Å³ per atom, and is listed with 5 atoms in its primitive cell. On its own mesh of k-points, that structure's gap is zero in r²SCAN.", "The relaxed crystal is itself among the listed phases, one built by analogy with a form of La₂Ni₂In."]}, "run_times": {"relaxation_and_ground_state": ["The learned potential PET-OMat, first guess at the structure, which DFT may not use (20 atoms): 9 s on 4 vCPUs (AMD EPYC).", "r²SCAN single point, 2 runs (20 atoms): 51 s (24 k-points, spin-polarised) and 53 s (80 k-points, light settings) on 4 vCPUs (Intel Xeon).", "r²SCAN single point, 48 runs (spin-polarised): from 20 s (40 atoms, 48 k-points, light settings) to 7.1 min (20 atoms, 80 k-points, light settings) on 16 vCPUs, summing to 77 min.", "r²SCAN relaxation, 2 runs (spin-polarised): 1.8 min (20 atoms, 84 k-points, 7 steps) and 4.1 min (40 atoms, 48 k-points, 5 steps) on 16 vCPUs (Intel Xeon).", "r²SCAN single point, 7 runs (20 atoms, 80 k-points, spin-polarised, light settings): 12 to 19 min each on 16 vCPUs (Intel Xeon), summing to 1.8 h.", "r²SCAN single point with band energies (40 atoms, 108 k-points, bands at 70 k-points, spin-polarised): 6.1 min on 16 vCPUs (Intel Xeon).", "Together these used 53 vCPU-hours."]}}